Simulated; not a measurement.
{"formula": "C21H19N3O4", "space_group": "P1", "property": "orbital make-up of the electronic states", "method": {"name": "r²SCAN+rVV10, with Löwdin's projections of the states", "program": "our DFT code", "known_error": "In our tests on 61 crystals, our DFT code and VASP agreed within 0.05 eV on a centre and 1 point on a share nine times in ten, but another choice of orbitals often changes a share by 10 to 60% of itself, and typically moves a centre by 0.1 eV, or by 0.3 for an early metal's d and 0.7 for a metal's p."}, "notes": ["Our DFT code projects the states on free atoms' orbitals, made orthogonal by Löwdin's method, and our own script averages over energy, so counts and shares are approximate.", "A shell's centre is the mean energy of the middle 80% of its filled states, over all its element's atoms, and its marks are the means around their 10% and 90% points. Its count includes its share of the bonds, so a formally empty shell has one too.", "What a shell has below the lowest energy that is counted, as in the 2s bands of N, O and F, is left out, so its count can be short.", "Energies are from the valence-band top, and states are counted down to −12 eV. A shell may have gaps between its marks, so its centre is a mean and needn't be a level. Weight in a distant band can pull a mark far out, and the centre too.", "The shares of the highest filled and the lowest empty state are means over any states that are degenerate with them. Those within 0.3 eV can differ, since a flatter band nearby can outweigh that state.", "The rest of the states lies in shells that aren't named, such as most elements' outer s, or in no orbital, as between the atoms.", "The remaining notes are on the crystal's structure and ground state.", "In a crystal of molecules, the gap in r²SCAN+rVV10 was typically 35 to 45% narrower than by G₀W₀ in our tests."], "values": {"filled_shells": {"C 2p": {"electrons_per_atom": 2.7, "centre_eV": -5.04, "lower_mark_eV": -9.5, "upper_mark_eV": -1.0}, "H 1s": {"electrons_per_atom": 0.7, "centre_eV": -5.82, "lower_mark_eV": -9.9, "upper_mark_eV": -3.0}, "O 2p": {"electrons_per_atom": 4.5, "centre_eV": -3.76, "lower_mark_eV": -7.9, "upper_mark_eV": -0.6}, "N 2p": {"electrons_per_atom": 3.7, "centre_eV": -4.84, "lower_mark_eV": -9.9, "upper_mark_eV": -0.7}}, "shares_within_0.3_eV_of_the_valence_band_top_percent": {"C 2p": 64, "O 2p": 22, "N 2p": 11, "H 1s": 2, "the rest": 2}, "shares_within_0.3_eV_of_the_conduction_band_bottom_percent": {"C 2p": 73, "N 2p": 11, "O 2p": 10, "H 1s": 1, "the rest": 5}, "shares_of_the_highest_filled_state_percent": {"C 2p": 67, "O 2p": 24, "N 2p": 5, "H 1s": 2, "the rest": 1}, "shares_of_the_lowest_empty_state_percent": {"C 2p": 77, "O 2p": 9, "N 2p": 8, "H 1s": 1, "the rest": 5}}, "structure": {"cell": {"a": 5.069, "b": 8.115, "c": 11.326, "alpha": 71.83, "beta": 87.27, "gamma": 76.86}, "sites": [["C", "1a", 0, 0, 0], ["C", "1a", -0.0132, 0.1795, 0.2951], ["C", "1a", 0.0387, 0.8182, 0.0614], ["C", "1a", 0.0246, -0.0023, 0.3522], ["C", "1a", 0.1749, 0.2475, 0.2112], ["C", "1a", 0.2486, 0.8843, 0.3237], ["C", "1a", 0.3257, 0.5003, 0.8358], ["C", "1a", 0.3404, 0.975, 0.7223], ["C", "1a", 0.4087, 0.1324, 0.1894], ["C", "1a", 0.4449, 0.9499, 0.2452], ["C", "1a", 0.4616, 0.5937, 0.4471], ["C", "1a", 0.5028, 0.4115, 0.4662], ["C", "1a", 0.6217, 0.6549, 0.5128], ["C", "1a", 0.6423, 0.9876, 0.8723], ["C", "1a", 0.6735, 0.8072, 0.9355], ["C", "1a", 0.7098, 0.2989, 0.5481], ["C", "1a", 0.8047, 0.0846, 0.9061], ["C", "1a", 0.8222, 0.5301, 0.5924], ["C", "1a", 0.8719, 0.7229, 0.0296], ["C", "1a", 0.885, 0.5317, 0.0962], ["C", "1a", 0.99, 0.5939, 0.6676], ["H", "1a", 0.1261, 0.0759, 0.0251], ["H", "1a", 0.1916, 0.7534, 0.1348], ["H", "1a", 0.1877, 0.3377, 0.7467], ["H", "1a", 0.2108, 0.613, 0.863], ["H", "1a", 0.1967, 0.9109, 0.784], ["H", "1a", 0.2314, 0.0698, 0.6396], ["H", "1a", 0.2986, 0.4814, 0.1218], ["H", "1a", 0.3766, 0.3841, 0.9179], ["H", "1a", 0.3755, 0.3609, 0.4181], ["H", "1a", 0.5138, 0.5335, 0.7943], ["H", "1a", 0.4997, 0.8763, 0.698], ["H", "1a", 0.5599, 0.1854, 0.1277], ["H", "1a", 0.5474, 0.7294, 0.9135], ["H", "1a", 0.6221, 0.8599, 0.2251], ["H", "1a", 0.5902, 0.794, 0.5052], ["H", "1a", 0.7498, 0.156, 0.5649], ["H", "1a", 0.7813, 0.2243, 0.855], ["H", "1a", 0.8098, 0.2692, 0.3141], ["H", "1a", 0.8822, 0.9424, 0.4183], ["O", "1a", 0.2588, 0.7024, 0.3671], ["O", "1a", 0.4596, 0.0785, 0.7779], ["O", "1a", 0.6823, 0.469, 0.1027], ["O", "1a", 0.9604, 0.7537, 0.6551], ["N", "1a", 0.13, 0.4316, 0.1477], ["N", "1a", 0.1617, 0.4635, 0.7506], ["N", "1a", 0.87, 0.3551, 0.61]], "relaxed_in": "r²SCAN+rVV10", "starting_structure": "a measured one from the Crystallography Open Database"}, "ground_state": {"method": "r²SCAN+rVV10", "program": "our DFT code", "energy_above_hull_meV_per_atom": 208, "magnetic_order": "none"}, "run_times": {"this_property": ["Our DFT code, r²SCAN+rVV10 single point with density of states (47 atoms, 60 k-points, 528-point k-mesh for the density of states): 2.3 min on 16 vCPUs (AMD EPYC)."]}}